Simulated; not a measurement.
{"formula": "Bi2O3", "space_group": "P-42_1c", "property": "barrier to an ion's migration", "of": {"ion": "O", "charge": -2, "mechanism": "vacancy", "path": "the easiest that leads in all three directions"}, "method": {"name": "r²SCAN in a supercell, on paths from nudged elastic bands in the learned potential PET-MAD", "program": "The DFT code, with UPET 0.3.1 and ASE 3.30 for the paths", "known_error": "For doubly charged ions in crystals without moments we have compared only four barriers with measurements, which plain r²SCAN missed by 0.1 to 0.3 eV, three of them too low."}, "notes": ["The barrier is the least energy, above the lowest form of one isolated vacancy, at which the hops that were found join into one network in three directions. The energy to make the vacancy, its binding to other defects, and zero-point motion are left out.", "The supercell has 80 atoms and repeats every 11.3 Å, with the crystal's lattice held. The vacancy is made by removing O²⁻, against a uniform background charge, so no polaron goes with it.", "The potential's own figures come from structures that the learned potential PET-MAD relaxed and DFT didn't. The potential was trained on r²SCAN, and has no notion of charge.", "An element's sites are numbered in the order in which the structure lists them.", "The search follows a limited number of forms and hops, and can miss a lower path.", "Fixed settings of the search for hops, unless a run says otherwise: BFGS relaxes the defect's forms to 0.015 eV/Å or for 150 steps, whichever comes first. Each hop is first relaxed halfway along, in up to 5 of the roomiest ways past the atoms in between. Only hops that may bear on a barrier, and a few more, get a band, by one of those ways. Another way gets one only if its middle lies below that band's top, so a lower way can be missed. A band starts with 5 to 9 images between its ends, and has springs of 1 eV/Å² and the improved tangent. FIRE moves it to 0.3 eV/Å or for 25 steps, and then, with its top image climbing and looser limits for the others, to 0.04 eV/Å or for 80 steps. A band that passes a resting place is split there. A top image that hasn't settled is then moved on its own, by BFGS. A hop is given up if its ends relax to other places, if over 0.12 eV/Å is left on its top image, or if an atom jumps over 2.2 Å between images. In a larger cell BFGS relaxes each form and saddle to 0.01 eV/Å or for 110 steps, with a saddle kept from moving along its unstable mode, or along its band if none is found. It counts as lost there if its fastest atom's distance to one of its 4 nearest neighbours changes by over 0.3 Å. Any band still running 120 minutes into the search is stopped, and so is any relaxation at 180 minutes.", "Fixed settings of the denser bands in PET-MAD: up to 12 hops that still have no saddle, and may decide the easiest path or the barrier that was asked for, get such bands from two starts, and keep the lower. Those have 7 to 35 images between their ends, whatever number the run has set, and springs of 5 eV/Å². FIRE moves them whole for up to 250 steps, and only then do their top images climb, by BFGS. They are given up 220 minutes into the search, and in this potential the search's other two limits on time are 180 minutes longer than usual.", "Fixed settings of DFT's correction of a hop: it takes up to 10 quasi-Newton steps, which start from the potential's force constants and move no atom over 0.2 Å. They end once the next is predicted to change the energy by under 0.02 eV, or 0.06 after the last that is allowed, and that change is added. A saddle whose first forces reach 0.15 eV/Å (rms) is also tested by a step off it, if any step is left.", "The values leave out spin–orbit coupling.", "The remaining notes are on the crystal's structure and ground state.", "A real form can lie above another if it is made at high pressure or temperature. DFT can also misrank two forms, as r²SCAN puts rutile above anatase, and hcp Co above bcc.", "With spin–orbit coupling a gap in r²SCAN is usually too narrow, so it needn't be nearer the real one than the gap without."], "caution": "Some of these results are doubtful; see the notes after them.", "structure": {"cell": {"a": 7.851, "c": 5.637}, "sites": [["Bi", "8e", 0.0271, 0.2586, 0.243], ["O", "4d", 0, 0.5, 0.4018], ["O", "8e", 0.1794, 0.2111, 0.5467]], "relaxed_in": "r²SCAN", "starting_structure": "a measured one from the Crystallography Open Database"}, "values": {"barrier_in_all_three_directions_eV": 0.79, "hops_calculated_in_DFT": [{"between": "O2 and O2", "length_Å": 3.07, "saddle_above_the_lowest_form_eV": 0.66}, {"between": "O2 and O2", "length_Å": 3.12, "saddle_above_the_lowest_form_eV": 0.79}], "energy_above_the_lowest_form_eV": {"O2": 0.0, "O1": 2.32}, "neighbours_of_the_moving_ion": {"at_the_limiting_saddle": "1 Bi at 2.11 Å, 2 more Bi at 2.59 to 2.74 Å and 3 O at 2.89 to 3.29 Å", "nearest_other_atom_there": "Bi at 3.37 Å", "nearest_Bi_there_had_they_not_moved": "2.04 Å", "nearest_Bi_when_it_is_on_its_lattice_site": "3 at 2.12 to 2.38 Å"}, "by_the_learned_potential_alone": {"barrier_in_all_three_directions_without_size_correction_eV": 0.77, "energies_along_the_limiting_hop_without_size_correction_eV": [0.0, 0.26, 0.77, 0.59, 0.36, 0.17, 0.02], "limiting_hop_bows_by_Å": 0.5}}, "ground_state": {"method": "r²SCAN", "program": "dft", "energy_above_hull_meV_per_atom": 8, "magnetic_order": "none"}, "notes_on_the_results": {"notes": ["As the potential relaxes it in this supercell, without DFT, the vacancy is lowest at O2. It is 0.70 eV higher at O1.", "The barrier isn't corrected for the strain between the defect and its periodic copies, which is often worth 0.1 eV. The potential's correction, from a cell of 320 atoms (19.3 Å), wasn't applied, since the potential misses r²SCAN's energy for a form or saddle here by over 0.2 eV. The potential's own barrier is about the same in both cells, at 0.77 and 0.77 eV.", "On the potential's vacancy and saddle, r²SCAN found forces of 0.14 eV/Å (rms). Relaxing them in r²SCAN moved atoms by up to 0.17 Å. That took 1 step for the vacancy and 1 step for the saddle.", "Of 9 candidate hops, the potential has a finished band for 6. With no correction for the cell's size, it has the limiting hop's top at 0.77 eV. The lowest hops that this calculation left to the potential are one from O2 to O1, of 2.79 Å, with its top at 1.47 eV; one from O2 to O2, of 4.35 Å in the ab plane, at 1.49 eV; one from O2 to O1, of 3.03 Å, at 1.54 eV. Those with no finished band include one from O1 to O1, of 2.82 Å along c, whose roughly relaxed middle lies at 1.55 eV.", "The easiest path, which crosses the crystal along c, takes 0.70 eV with a size correction, by a calculation that rests partly on structures which only the potential relaxed.", "In the supercell the potential has 0.65 eV for the saddle that limits its own easiest path, and on the same structures, with no atom moved, a second potential, PET-OMat, has 0.57 eV.", "The remaining notes are on the crystal's structure and ground state.", "The crystal lies 8 meV per atom above another structure of this formula, a measured one (COD 1526458) in space group P2_1/c.", "Without spin–orbit coupling, a wide gap in r²SCAN of an oxide of Bi is typically within about 10% of the measured edge of absorption."]}, "run_times": {"this_property": ["The learned potential PET-MAD, relaxations and nudged elastic bands for a vacancy's hops, then single points of the smaller cell in PET-OMat (79 atoms, at least 6 paths, minima and saddles relaxed again with 319 atoms): 22 min on 16 vCPUs (AMD EPYC).", "The learned potential PET-MAD, finite-difference Hessian to precondition DFT's steps, 4 runs (79 atoms): 1.7 to 1.8 min each on 4 vCPUs (AMD EPYC), summing to 6.8 min.", "r²SCAN single point, 9 runs (79 atoms, 1 k-point, charged cell): 31 to 42 s each on 4 vCPUs (AMD EPYC), summing to 5.5 min.", "Together these used 6.7 vCPU-hours."]}}